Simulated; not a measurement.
{"formula": "W3Mo3B4", "space_group": "Amm2", "property": "Bader charges", "method": {"name": "r²SCAN, with Bader's analysis of the density", "program": "our DFT code", "known_error": "In our tests on over 100 crystals, our DFT code's and VASP's mean charges of an element differed by 0.01 e in the median, and by about 0.3 e at most, in perchlorates, where our DFT code's match a calculation with all the electrons."}, "notes": ["Sites are numbered by element in the order of the structure's list, and are given only where an element's atoms differ by 0.05 e or more.", "A Bader charge is not an oxidation state: in a salt it's usually smaller, and in an alloy it also counts how the atoms share the space.", "Our own script averages the atoms' charges, and gives any maximum of the density on a bond between two like atoms of a non-metal or metalloid to those atoms.", "Electrons between the atoms, as in an electride, count as an atom's unless the density has a maximum there.", "The values leave out spin–orbit coupling."], "structure": {"cell": {"a": 3.15, "b": 8.524, "c": 8.515}, "sites": [["W", "2a", 0, 0, 0], ["W", "4e", 0.5, 0.2496, 0.4223], ["Mo", "2a", 0, 0, 0.3429], ["Mo", "4d", 0, 0.171, 0.6726], ["B", "2b", 0.5, 0, 0.5582], ["B", "2b", 0.5, 0, 0.7881], ["B", "4e", 0.5, 0.1145, 0.1715]], "relaxed_in": "r²SCAN", "starting_structure": "a calculated one from the Alexandria database"}, "values": {"mean_charges_e": {"W": 0.53, "Mo": 0.74, "B": -0.95}, "charges_of_unlike_sites_e": {"W1": 0.78, "W2": 0.4}, "mean_basin_volumes_Å3": {"W": 13.7, "Mo": 12.5, "B": 9.0}}, "ground_state": {"method": "r²SCAN", "program": "our DFT code", "energy_above_hull_meV_per_atom": 51, "magnetic_order": "none"}, "run_times": {"this_property": ["Our DFT code, r²SCAN single point with Bader charges (10 atoms, 704 k-points): 48 s on 4 vCPUs (AMD EPYC)."]}}